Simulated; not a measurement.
{"formula": "C4H6AgN3", "space_group": "I-42d", "property": "dielectric response", "method": {"name": "r²SCAN perturbation theory for the field, and r²SCAN+rVV10 finite displacements for the vibrations, at 0 K", "program": "dft", "known_error": "In our tests against measurements, in r²SCAN, electronic permittivities under 5, in transition metals' compounds, were typically 10% off (4 crystals), but no tested crystal was molecular or hydrogen-bonded."}, "notes": ["Harmonic stretches of bonds to H lie several per cent above the real ones.", "The indices and the reflectance, at normal incidence, hold well below the gap and above the vibrations, and the polarisability is by Clausius and Mossotti's relation. A single permittivity is a mean over directions, and the single index and the reflectance follow from the mean electronic permittivity. The principal indices are listed lowest first, and the birefringence is their spread.", "Tensors have x along a and y in the plane of a and b, and a Born tensor is that of the atom at its site's listed position, with a row for each direction of the field. An element's sites are numbered in the structure's order.", "The listed frequencies are harmonic, at Γ and transverse, with each degenerate set given once. Stability away from Γ wasn't calculated.", "The remaining notes are on the crystal's structure and ground state.", "The gap in r²SCAN+rVV10 is typically 20 to 30% too narrow, by our tests."], "caution": "Some of these results are doubtful; see the notes after them.", "values": {"static_permittivity": null, "electronic_permittivity": 3.05, "ionic_permittivity": null, "refractive_index": 1.75, "principal_refractive_indices": [1.712, 1.762, 1.762], "birefringence": 0.05, "reflectance_below_the_gap": 0.074, "electronic_polarisability_Å3_per_formula_unit": 13.1, "static_permittivity_tensor": null, "electronic_permittivity_tensor": [[3.1, 0, 0], [0, 3.1, 0], [0, 0, 2.93]], "born_charges_e": [{"site": "Ag", "mean": 0.98, "tensor": [[1.26, 0, 0], [0, 1.05, 0.22], [0, 0.31, 0.62]]}, {"site": "C1", "mean": -0.02, "tensor": [[-0.05, -0.01, 0.01], [-0.05, -0.01, 0.04], [0.12, 0.12, 0]]}, {"site": "C2", "mean": 0.51, "tensor": [[0.71, -0.04, 0.02], [-0.07, 0.39, -0.37], [0.14, -0.37, 0.42]]}, {"site": "N1", "mean": -1.0, "tensor": [[-1.55, 0, 0], [0, -0.66, -0.42], [0, -0.45, -0.79]]}, {"site": "N2", "mean": -0.57, "tensor": [[-0.86, 0.28, -0.27], [-0.03, -0.42, 0.06], [0.02, 0.01, -0.42]]}, {"site": "H1", "mean": 0.04, "tensor": [[0.05, -0.1, 0.13], [-0.04, 0.03, -0.07], [0.12, 0, 0.05]]}, {"site": "H2", "mean": 0.0, "tensor": [[0.14, 0.13, -0.01], [0.11, -0.11, 0.05], [0, -0.02, -0.02]]}, {"site": "H3", "mean": 0.05, "tensor": [[-0.03, -0.02, -0.04], [0.04, 0.12, 0.07], [-0.1, 0.03, 0.05]]}], "infrared_active_frequencies_cm-1": [24, 31, 67, 73, 74, 92, 98, 112, 115, 122, 126, 145, 165, 196, 198, 228, 255, 263, 338, 363, 454, 458, 634, 694, 702, 702, 779, 779, 983, 1023, 1027, 1054, 1054, 1055, 1090, 1113, 1114, 1126, 1346, 1347, 1385, 1386, 1391, 1420, 1447, 1448, 1458, 1460, 1465, 1492, 1499, 1500, 1530, 3026, 3027, 3027, 3086, 3086, 3087, 3126, 3126, 3128], "permittivity_that_each_adds": null, "other_optical_frequencies_cm-1": [14, 65, 71, 71, 86, 87, 109, 114, 143, 153, 181, 186, 205, 213, 219, 277, 324, 340, 358, 365, 460, 632, 640, 695, 696, 703, 785, 981, 990, 1022, 1055, 1056, 1056, 1086, 1091, 1111, 1124, 1125, 1350, 1385, 1392, 1399, 1423, 1432, 1442, 1443, 1463, 1465, 1493, 1494, 1504, 1533, 1536, 3026, 3026, 3028, 3087, 3087, 3087, 3125, 3125, 3128], "highest_polar_longitudinal_frequency_cm-1": 3128}, "structure": {"cell": {"a": 14.864, "c": 4.901}, "sites": [["Ag", "8d", 0.1836, 0.25, 0.125], ["C", "16e", 0.0027, 0.639, 0.5018], ["C", "16e", 0.0325, 0.7025, 0.2869], ["N", "8d", 0.0233, 0.25, 0.125], ["N", "16e", 0.1183, 0.7194, 0.2301], ["H", "16e", 0.0483, 0.17, 0.6186], ["H", "16e", 0.0278, 0.0789, 0.8372], ["H", "16e", 0.0597, 0.619, 0.6281]], "relaxed_in": "r²SCAN+rVV10", "starting_structure": "a measured one from the Crystallography Open Database"}, "ground_state": {"method": "r²SCAN+rVV10", "program": "dft", "energy_above_hull_meV_per_atom": 179, "magnetic_order": "none"}, "notes_on_the_results": {"notes": ["The static permittivity is too unsure to count as a result. A polar vibration, at 24 cm⁻¹, is too near zero to tell whether the crystal would distort, since for such a vibration a real frequency under 60 cm⁻¹ can't be told from an imaginary one. As calculated, the static permittivity would be 4.53 in the plane of a and b and 3.36 along c, with a mean of 4.14. The polar vibrations' mean frequency, weighted by what each adds and taken over inverse squares, is only roughly 37 cm⁻¹.", "The lowest optical vibration's kinetic energy is 72% Ag and 15% N, and the highest one's 91% H.", "The remaining notes are on the crystal's structure and ground state.", "Its volume ends 7% smaller than in the measured structure from which it began.", "Learned potentials relaxed some other structures of this formula and put them higher, and DFT didn't calculate them, so one may still be lower."]}, "run_times": {"this_property": ["r²SCAN+rVV10 finite-difference Γ-point phonons with their ground state (56 atoms, 24 k-points): 6.7 min on 16 vCPUs (Intel Xeon).", "r²SCAN DFPT permittivity and Born charges with their ground state (56 atoms, 24 k-points, further k-points of its own for the field's response): 17 s on 16 vCPUs (AMD EPYC).", "Together these used 1.9 vCPU-hours."]}}